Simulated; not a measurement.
{"formula": "Cd5SeS4", "space_group": "R3m", "property": "point defect", "of": {"defect": "Se vacancy"}, "method": {"name": "DD-RSH-CAM supercell at one k-point, with the atoms held where r²SCAN+rVV10 left them after a search in PBEsol, and corrected for its size", "program": "VASP 6.6.1, with our DFT code for the band gap and the permittivities, and pydefect 0.10.1 for the correction", "known_error": "Seven anion vacancies' levels were 0.2 eV from measured ones on average."}, "notes": ["Charges from +2 to 0 were calculated, in a supercell of 70 atoms whose images lie 11.0 Å apart. There, at one k-point, VASP relaxed seven defect structures with PBEsol, and then, with r²SCAN+rVV10, the best at each charge that the defect held. A relaxation stops, often at its first step in the second functional, once it is predicted to gain under 4 meV more in the first or 8 meV in the second, and that gain is counted. One that runs out of steps may have up to 50 meV left. The size correction (after Kumagai and Oba) uses a static permittivity of 9.1 to 9.2 by axis.", "The remaining notes are on the crystal's structure and ground state.", "The gap in r²SCAN+rVV10 is typically 20 to 30% too narrow, by our tests."], "caution": "Some of these results are doubtful; see the notes after them.", "values": {"host_band_gap_eV": 2.22, "stable_charges": [2, 0], "further_charges_may_be_stable": true, "transition_levels": [{"charges": "+2/0", "above_valence_band_eV": 1.22, "below_conduction_band_eV": 1.0}]}, "structure": {"cell": {"a": 4.171, "c": 51.133}, "sites": [["Cd", "3a", 0, 0, 0], ["Cd", "3a", 0, 0, 0.1965], ["Cd", "3a", 0, 0, 0.3987], ["Cd", "3a", 0, 0, 0.5955], ["Cd", "3a", 0, 0, 0.7976], ["Se", "3a", 0, 0, 0.6471], ["S", "3a", 0, 0, 0.0494], ["S", "3a", 0, 0, 0.2461], ["S", "3a", 0, 0, 0.4483], ["S", "3a", 0, 0, 0.8472]], "relaxed_in": "r²SCAN+rVV10", "starting_structure": "a calculated one from the Alexandria database"}, "ground_state": {"method": "r²SCAN+rVV10", "program": "our DFT code", "energy_above_hull_meV_per_atom": 7, "magnetic_order": "none"}, "notes_on_the_results": {"notes": ["VASP then ran DD-RSH-CAM on three of the defect's structures and on the perfect cell, with the atoms held. Those are the states that were stable in r²SCAN or might become so, and the hybrid hasn't tested any other charge. The valence-band top is the perfect cell's highest level, moved by r²SCAN's step from its k-point to the true top, and the gap of 2.2 eV is DD-RSH-CAM's by our DFT code. DD-RSH-CAM's share of exact exchange falls from 100% at short range to 18% at long range, which is the inverse of the crystal's electronic permittivity, and is half way between at 0.4 Å.", "As the Fermi level rises through the gap, the defect's charge goes from +2 to 0. (+2/0) lies 1.22 eV above the valence-band top and 1.00 eV below the conduction-band bottom. It takes more than one electron at once (negative U), and there the charge +1 lies 0.46 eV higher. No negative state was found to be stable in the gap.", "Counting from the valence-band top, the study from r²SCAN+rVV10's energies, in HSE06's gap of 1.7 eV, has (+2/0) at 0.62 eV. That puts (+2/0) 1.10 eV below HSE06's conduction-band bottom.", "At a charge of +2, its 4 nearest Cd (at first 2.61 to 2.64 Å away) move about 0.55 Å outwards. At a charge of 0, its 4 nearest Cd (at first 2.61 to 2.64 Å away) move by up to 0.4 Å outwards and 0.7 Å inwards.", "No run was made at a negative charge, since the search stops where PBEsol shows no level of the defect's own for more electrons, so such a state isn't ruled out."]}, "run_times": {"this_property": ["Our DFT code, r²SCAN DFPT permittivity and Born charges with their ground state (10 atoms, 121 k-points, 864-point k-mesh for the field's response in a reduced basis): 13 min on 16 vCPUs (Intel Xeon).", "Our DFT code, RPA@r²SCAN dielectric matrix at one q-point with its ground state (10 atoms, 4 k-points, 1,071 empty bands, 150 eV screening cutoff): 30 s on 16 vCPUs (AMD EPYC).", "Our DFT code, DD-RSH-CAM single point (10 atoms, 100 k-points): 1.8 min on 16 vCPUs (Intel Xeon).", "Our DFT code, r²SCAN single point, 2 runs (10 atoms): 5 s (49 k-points) and 12 s (196 k-points) on 4 vCPUs (Intel Xeon).", "Our DFT code, r²SCAN single point with band energies, 3 runs (10 atoms): from 11 s (100 k-points, bands at 4 k-points) to 26 s (49 k-points, bands at 3 k-points) on 4 vCPUs (Intel Xeon), summing to 53 s.", "Our DFT code, HSE06 single point (10 atoms, 100 k-points): 60 s on 16 vCPUs (Intel Xeon).", "Our DFT code, r²SCAN DFPT Γ-point phonons, permittivity and Born charges with their ground state (10 atoms, 121 k-points, 864-point k-mesh for the field's response in a reduced basis): 24 min on 16 vCPUs (Intel Xeon).", "pydefect, finite-size charge corrections, 8 runs: 2 to 3 s each on 4 vCPUs, summing to 19 s.", "Its runs, timed or not, include those on the perfect crystal, and the semilocal search for the defect's structures."]}}